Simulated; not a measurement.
{"material": "amorphous ZrO₂", "defect": "Mo in place of Zr", "method": "These results are calculated by density functional theory, in the hybrid HSE06 unless a key names another functional. The film is modelled by 6 periodic cells, with no surface, which were chosen from 12 for a low energy and a wide gap. First the learned potential PET-MAD-S 1.6 quenched them from the melt at about 70 K/ps, with springs to keep hot anions from pairing. r²SCAN then aged each by keeping whichever of over 100 local disturbances lowered it, and r²SCAN+rVV10 relaxed it to zero stress. Plain r²SCAN then relaxed its atoms once more. Each site is a random Zr atom of a cell. The film only relaxes about the defect, and isn't melted or annealed with it, so an impurity that was there during growth may be bonded otherwise. Our plane-wave PAW DFT code relaxed each charge at fixed volume and spin, first in r²SCAN (500 eV) from distorted starts and from the neighbouring charges' structures, and then in HSE06 (450 eV) from the best of those, at Γ. Spin–orbit coupling and zero-point motion are left out. Charged cells have Kumagai and Oba's correction, and vertical levels that of Gake et al., both in our own code, with the film's dielectric constants from perturbation theory in r²SCAN, at Γ in one to three of its cells.", "known_error": "In our tests, mostly on vacancies, H and main-group guests in oxides and nitrides, a site's thermodynamic level in HSE06 moved by 0.05 eV in VASP at the same structures (root mean square), by 0.2 in a cell four times as large, and by 0.2 with 60% more starts, which moved a mean of six sites by 0.1. Most hardly moved, and a few by 1 eV or more. Those starts moved HSE06's vertical levels by 0.4 eV, and formation energies in both HSE06 and r²SCAN by 0.2, apart from two sites in Si₃N₄. Where we compared them, HSE06's gaps of such cells lay from about 1.5 eV under measured ones (SiO₂ and AlN) to about 1 over (Nb₂O₅), so whether a level near an edge is in a real film's gap isn't settled.", "check_against_measurements": "In HSE06, eleven vertical levels in amorphous oxides were 0.9 eV from measured absorption, photoemission and detrapping energies (root mean square), which misses our bar of 0.6, though an absorption also has the attraction that these leave out. The error in a change was 1.2 eV, against 2.1 for predicting none. HSE06's thermodynamic levels in two silicate glasses failed against redox potentials in melts: under 80% of pairs were in order, and changes were worse than predicting none. A melt compensates each charge and these cells don't, and the errors follow the defect's charge, by about 1 eV for each unit.", "definitions": "A level is the Fermi level at which two relaxed charges are equal in energy, whatever barrier lies between them. A vertical level keeps the atoms of its first charge, and has no attraction between electron and hole. Each method's edges are its own highest filled and lowest empty levels of the same cell with nothing added. They can be tail states, and they and the film's own traps can lie on the miscoordinated atoms that a fast quench leaves. U is the level at which a charge gains an electron less that at which it loses one. It is given only at sites where every carrier is on or beside the defect, and the spin on the Mo changes in both steps with no bond between anions made or broken, so its mean needn't be the difference of the mean levels. A carrier counts as spread if under about half of it lies in a sphere of 15 atoms' volume. So small a cell can't hold a shallow, hydrogen-like state. A state with no unpaired electron is spin-restricted. Each method has its own state of each charge, which is the lowest that it found, except that one with a spread carrier has to be 0.7 eV lower to count, and one with a carrier trapped elsewhere 0.5 eV. Charges that weren't tried can be lower, as the film itself can trap further carriers. A bond is any contact within 0.45 Å of the covalent radii's sum that no third atom bridges at over 80°. Formation energies have the Fermi level at the method's own valence edge, and exchange atoms with bcc Mo and ω-Zr. They leave out what the glass itself gained, where undoing the defect shows a gain. If the Mo held all the change, its formal valence would be the charge plus 4. An atom's spin or share is that in its Voronoi cell.", "charges_tried": ["+2", "+1", "0", "−1"], "site": "4 of 6", "place_angstrom": [1.23, 9.45, 3.61], "bonds_of_the_Zr_that_was_there_in_r2scan": "O at 2.06, O at 2.11, O at 2.15, O at 2.17, O at 2.28, O at 2.32, O at 2.33, O at 2.39 Å", "the_host_cells_atoms_by_number_of_bonds_in_r2scan": {"O": {"2": 1, "3": 39, "4": 31, "5": 1}, "Zr": {"5": 1, "6": 10, "7": 18, "8": 6, "9": 1}}, "structure_before_relaxing_made_from_the_r2scan_host": {"lattice_angstrom": [[11.041, -0.107, 0.122], [-0.105, 10.782, 0.028], [0.122, 0.026, 10.953]], "positions_angstrom": {"O1": [5.51, 8.08, 8.32], "O2": [8.86, 9.59, 6.84], "O3": [7.61, 2.28, 3.08], "O4": [1.16, 2.98, 8.62], "O5": [11.15, 0.5, 3.02], "O6": [10.38, 8.75, 3.16], "O7": [1.52, 3.02, 2.98], "O8": [6.47, 6.99, 5.69], "O9": [3.62, 4.67, 4.07], "O10": [1.68, 5.75, 6.64], "O11": [10.13, 2.62, 3.97], "O12": [0.01, 10.02, 5.31], "O13": [8.97, 2.96, 6.81], "O14": [3.44, 6.19, 1.74], "O15": [5.95, 10.81, 1.0], "O16": [10.96, 1.45, 0.61], "O17": [1.36, 7.7, 2.43], "O18": [6.65, 10.37, 7.87], "O19": [3.98, 9.47, 10.57], "O20": [6.3, 4.5, 7.44], "O21": [0.98, 7.93, 10.6], "O22": [0.72, 5.46, 1.34], "O23": [4.55, 5.43, 10.55], "O24": [4.47, 9.23, 6.11], "O25": [5.47, 8.26, 1.84], "O26": [9.02, 11.32, 9.09], "O27": [6.74, 1.75, 6.03], "O28": [7.2, 5.17, 1.77], "O29": [3.93, 6.95, 5.13], "O30": [5.68, 6.32, 3.46], "O31": [2.52, 0.99, 10.52], "O32": [7.64, -1.32, 10.39], "O33": [5.76, 2.84, 0.75], "O34": [9.82, 8.29, 8.94], "O35": [1.56, 7.88, 5.03], "O36": [2.75, 9.08, 8.3], "O37": [1.91, 10.08, 1.52], "O38": [4.08, 3.5, 6.29], "O39": [7.22, 4.72, 9.86], "O40": [0.88, 5.55, 4.19], "O41": [8.94, 8.22, 0.98], "O42": [7.56, 8.13, 3.37], "O43": [6.88, 9.59, 5.28], "O44": [6.84, 4.45, 4.73], "O45": [9.06, 0.79, 5.12], "O46": [0.67, 7.89, 7.31], "O47": [8.34, 10.53, 2.71], "O48": [5.5, -0.41, 3.36], "O49": [9.83, 6.15, 10.54], "O50": [5.21, 0.97, 9.47], "O51": [3.99, 3.34, 8.91], "O52": [4.86, 1.91, 4.15], "O53": [9.47, 3.35, 9.7], "O54": [9.57, 6.08, 2.7], "O55": [1.84, 5.56, 9.3], "O56": [7.26, 2.23, 8.6], "O57": [9.19, 7.46, 5.36], "O58": [6.47, 7.07, 10.67], "O59": [8.13, 1.59, 0.54], "O60": [2.18, 0.72, 4.27], "O61": [10.13, 5.5, 7.65], "O62": [3.83, 1.21, 1.72], "O63": [4.37, 0.84, 7.04], "O64": [9.39, 4.86, 4.84], "O65": [3.43, 8.74, 3.34], "O66": [2.5, 3.34, 0.59], "O67": [1.54, 2.87, 5.88], "O68": [10.7, 0.94, 7.19], "O69": [9.55, 3.51, 1.63], "O70": [7.68, 6.7, 8.24], "O71": [0.52, 10.59, 9.18], "O72": [4.08, 5.98, 7.49], "Zr73": [10.72, 9.62, 7.65], "Zr74": [2.8, 7.58, 6.77], "Zr75": [7.3, 9.25, 1.59], "Zr76": [3.0, 2.78, 4.47], "Zr77": [8.45, 4.33, 8.25], "Zr78": [0.15, 6.69, 9.0], "Zr79": [5.44, 2.51, 7.7], "Zr80": [7.26, 0.61, 10.04], "Zr81": [8.38, 7.53, 10.12], "Zr82": [1.66, 1.44, 1.62], "Zr83": [7.89, 3.7, 0.48], "Zr84": [10.78, 4.38, 3.03], "Zr85": [10.85, 1.71, 9.5], "Zr86": [5.32, 11.05, 5.41], "Zr87": [4.04, 9.83, 1.67], "Zr88": [5.87, 1.57, 2.38], "Zr89": [5.1, 5.24, 5.52], "Zr90": [5.41, 8.26, 4.19], "Zr91": [10.85, 6.29, 5.84], "Zr92": [1.96, 9.71, 10.28], "Zr93": [7.88, 6.15, 3.91], "Zr94": [2.4, 4.1, 7.58], "Zr95": [9.0, 9.47, 4.52], "Zr96": [2.4, 5.25, 0.23], "Zr97": [5.48, 6.19, 1.32], "Zr98": [2.59, 6.54, 3.58], "Zr99": [8.26, 3.01, 4.91], "Zr100": [0.26, 1.38, 5.06], "Zr101": [9.49, 1.45, 2.2], "Zr102": [7.15, 8.35, 7.05], "Zr103": [4.1, 2.28, 10.67], "Zr104": [10.69, 7.28, 1.55], "Zr105": [8.44, 0.9, 7.16], "Zr106": [4.62, 9.93, 8.41], "Zr107": [5.67, 6.0, 8.92], "Mo108": [1.23, 9.45, 3.61]}}, "gap_in_hse06_ev": 4.98, "gap_in_r2scan_ev": 3.82, "levels": [{"charges": "+2/+1", "above_valence_edge_in_hse06_ev": 2.45, "below_conduction_edge_in_hse06_ev": 2.53, "above_valence_edge_in_r2scan_ev": 1.77}, {"charges": "+1/0", "above_valence_edge_in_hse06_ev": 2.85, "below_conduction_edge_in_hse06_ev": 2.13, "above_valence_edge_in_r2scan_ev": 2.28}, {"charges": "0/−1", "above_valence_edge_in_hse06_ev": 3.96, "below_conduction_edge_in_hse06_ev": 1.02, "above_valence_edge_in_r2scan_ev": 3.31}], "vertical_levels": [{"from_charge": "+2", "to_charge": "+1", "above_valence_edge_in_hse06_ev": 3.43, "below_conduction_edge_in_hse06_ev": 1.54}, {"from_charge": "+1", "to_charge": "+2", "above_valence_edge_in_hse06_ev": 1.25, "below_conduction_edge_in_hse06_ev": 3.73}, {"from_charge": "+1", "to_charge": "0", "above_valence_edge_in_hse06_ev": 3.99, "below_conduction_edge_in_hse06_ev": 0.99}, {"from_charge": "0", "to_charge": "+1", "above_valence_edge_in_hse06_ev": 1.8, "below_conduction_edge_in_hse06_ev": 3.18}, {"from_charge": "−1", "to_charge": "0", "above_valence_edge_in_hse06_ev": 2.7, "below_conduction_edge_in_hse06_ev": 2.28}], "u_by_charge_in_hse06_ev": {"+1": 0.4, "0": 1.11}, "states_in_hse06": [{"charge": "+2", "unpaired_electrons": 0, "lowest_of_the_charges_tried_at_fermi_levels": "below 2.45 eV", "formation_energy_in_r2scan_ev": 2.09, "correction_included_in_hse06_ev": 0.23, "bonds_of_the_added_Mo": "O at 1.84, O at 1.84, O at 1.86, O at 1.99, O at 2.08, O at 2.29, O at 2.29, O at 2.61 Å", "unpaired_electrons_tried_in_either_method": [0], "starts": {"HSE06": 1, "r²SCAN": 7}, "largest_force_ev_per_angstrom": 0.011, "relaxed_positions_of_atoms_that_moved_over_0.15_angstrom": {"O6": [10.54, 8.84, 3.11], "O7": [1.61, 2.84, 3.06], "O12": [-0.04, 9.93, 5.18], "O24": [4.67, 9.24, 6.18], "O35": [1.56, 8.03, 4.92], "O57": [9.31, 7.44, 5.21], "O60": [2.1, 0.1, 4.12], "O67": [1.62, 2.65, 5.82], "O68": [10.69, 0.82, 7.08], "O70": [7.64, 6.89, 8.26], "Zr76": [3.07, 2.93, 4.47], "Zr102": [7.0, 8.47, 7.07], "Mo108": [1.21, 9.3, 3.64]}}, {"charge": "+1", "unpaired_electrons": 1, "carriers": "on or beside the defect", "lowest_of_the_charges_tried_at_fermi_levels": "above 2.45 eV and below 2.85 eV", "formation_energy_in_r2scan_ev": 3.86, "correction_included_in_hse06_ev": 0.04, "bonds_of_the_added_Mo": "O at 1.95, O at 2.00, O at 2.06, O at 2.06, O at 2.07, O at 2.19, O at 2.30, O at 2.36 Å", "atoms_with_most_spin": [{"atom": "Mo108", "spin": 0.81}], "unpaired_electrons_tried_in_either_method": [1], "starts": {"HSE06": 1, "r²SCAN": 9}, "largest_force_ev_per_angstrom": 0.014, "relaxed_positions_of_atoms_that_moved_over_0.15_angstrom": {"O60": [2.1, 0.44, 4.16]}}, {"charge": "0", "unpaired_electrons": 2, "carriers": "on or beside the defect", "lowest_of_the_charges_tried_at_fermi_levels": "above 2.85 eV and below 3.96 eV", "formation_energy_in_r2scan_ev": 6.14, "bonds_of_the_added_Mo": "O at 1.96, O at 2.04, O at 2.05, O at 2.11, O at 2.18, O at 2.29, O at 2.38 Å", "atoms_with_most_spin": [{"atom": "Mo108", "spin": 1.61}], "unpaired_electrons_tried_in_either_method": [0, 2], "starts": {"HSE06": 1, "r²SCAN": 10}, "largest_force_ev_per_angstrom": 0.012, "relaxed_positions_of_atoms_that_moved_over_0.15_angstrom": {"O24": [4.63, 9.23, 6.15], "Mo108": [1.31, 9.27, 3.64]}}, {"charge": "−1", "unpaired_electrons": 3, "carriers": "on or beside the defect", "lowest_of_the_charges_tried_at_fermi_levels": "above 3.96 eV", "formation_energy_in_r2scan_ev": 9.44, "correction_included_in_hse06_ev": 0.08, "bonds_of_the_added_Mo": "O at 1.95, O at 2.08, O at 2.13, O at 2.17, O at 2.18, O at 2.52 Å", "atoms_with_most_spin": [{"atom": "Mo108", "spin": 2.37}], "other_minima": [{"uncorrected_energy_over_this_in_hse06_ev": 0.46, "unpaired_electrons": 1}], "unpaired_electrons_tried_in_either_method": [1, 3], "starts": {"HSE06": 2, "r²SCAN": 11}, "largest_force_ev_per_angstrom": 0.013, "relaxed_positions_of_atoms_that_moved_over_0.15_angstrom": {"O17": [1.41, 7.55, 2.38], "O28": [7.09, 5.06, 1.67], "O60": [2.15, 0.88, 4.26], "Mo108": [1.4, 9.18, 3.46]}}]}